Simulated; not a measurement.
{"formula": "YSc2In3Se6", "space_group": "C2/m", "property": "surface energy and band edges", "of": {"face": "(1 3 1)", "termination": "2 Se, with YSc2In3Se2 at 0.22 Å beneath it as cut"}, "method": {"name": "r²SCAN+rVV10 on a slab, with HSE06 for the band edges that are marked so", "program": "dft", "known_error": "In our tests on ten faces, ionisation energies were on average 0.4 eV off in HSE06 and 0.8 in r²SCAN, and up to 1.1 and 1.7 too low (MgO), and seven faces' affinities 0.3 and 0.4 eV off on average, and up to 0.9 and 1.2; the surface energy is untested."}, "notes": ["The cut breaks 5.7 In–Se (3.18 to 3.24 Å), 3.8 Sc–Se (2.72 to 2.74 Å) and 1.9 Y–Se (2.85 Å) bonds per nm², for the two new faces together.", "The slab is bare and stoichiometric. A learned potential (PET-OMat) chose its cut and starting positions, from which r²SCAN+rVV10 relaxed it, with its middle held. A reconstruction may have been missed."], "caution": "The crystal's structure or ground state is in some doubt; see the notes after the results.", "values": {"surface_energy_J_per_m2": 0.48, "ionisation_energy_eV": 3.57, "electron_affinity_eV": 3.13, "ionisation_energy_hse06_eV": 3.61, "electron_affinity_hse06_eV": 2.88, "gap_at_face_eV": 0.44, "tensile_surface_stress_averaged_over_directions_N_per_m": 0.4, "outer_atoms_move_out_from_slab_middle_A": {"Se": -0.1}}, "structure": {"cell": {"a": 6.879, "b": 11.895, "c": 7.959, "beta": 106.67}, "sites": [["Y", "2a", 0, 0, 0], ["Sc", "4g", 0, 0.3332, 0], ["In", "2d", 0, 0.5, 0.5], ["In", "4h", 0, 0.1625, 0.5], ["Se", "4i", 0.2799, 0, 0.7994], ["Se", "8j", 0.2414, 0.1733, 0.2053]], "relaxed_in": "r²SCAN+rVV10", "starting_structure": "a calculated one from the Alexandria database", "slab": {"atoms": 72, "thickness_A": 17.7, "surface_cell": {"a": 9.74, "b": 11.91, "gamma": 114.1}}}, "ground_state": {"method": "r²SCAN+rVV10", "program": "dft", "energy_above_hull_meV_per_atom": 40, "magnetic_order": "none"}, "notes_on_the_results": {"notes": ["The remaining notes are on the crystal's structure and ground state.", "In r²SCAN+rVV10, a gap as narrow as this crystal's is often half the real one, or less."]}, "run_times": {"this_property": ["The learned potential PET-OMat, first guess at the structure, which DFT may not use (12 atoms): 14 s on 4 vCPUs (Intel Xeon).", "The learned potential PET-OMat, screening and relaxations of candidate slabs, 3 runs (at most 128 atoms): from 70 s (1 face) to 7.2 min (16 faces) on 16 vCPUs (AMD EPYC), summing to 9.9 min.", "r²SCAN+rVV10 relaxation in a fixed cell, 6 runs (cell with vacuum): from 39 s (48 atoms, 6 k-points, 5 steps) to 1.7 min (72 atoms, 6 k-points, 6 steps) on 16 vCPUs, summing to 7.0 min.", "r²SCAN+rVV10 single point, 12 runs: from 11 s (12 atoms, 144 k-points) to 2.2 min (72 atoms, 15 k-points, cell with vacuum) on 16 vCPUs, summing to 7.5 min.", "r²SCAN+rVV10 single point with band energies, 3 runs (72 atoms, cell with vacuum): from 1.7 min (12 k-points, bands at 14 k-points) to 2.8 min (15 k-points, bands at 17 k-points) on 16 vCPUs, summing to 7.1 min.", "r²SCAN+rVV10 single point with band energies, 2 runs (12 atoms, bands at 1 k-point): 10 s (48 k-points) and 14 s (63 k-points) on 4 vCPUs (AMD EPYC).", "HSE06 single point with band energies (12 atoms, 48 k-points, bands at 4 k-points): 52 s on 16 vCPUs (AMD EPYC).", "HSE06 single point, 3 runs (48 atoms, cell with vacuum): from 2.3 min (4 k-points) to 3.4 min (6 k-points) on 16 vCPUs, summing to 8.5 min.", "Together these used 11 vCPU-hours.", "These runs were for 3 cuts of its faces together."]}}